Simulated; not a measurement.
{"formula": "La2CeTbN4", "space_group": "P2/m", "property": "relaxed structure and formation energy", "method": {"name": "r²SCAN", "program": "our DFT code", "known_error": "On compounds of trivalent lanthanides with 4f in the core in our tests, it missed measured volumes by 1.5% and five formation enthalpies by 0.1 eV per atom on average. Its competing phases and elements may have used any of our builds. Put on one zero, their energies agreed within 0.13 meV per atom in nine of ten, but about one magnetic run in fifty ended in another state."}, "notes": ["A learned potential took the relaxation's first steps, and DFT finished it. No distortion of lower symmetry was looked for, except any that an order of spins or orbitals brings, so the crystal may be unstable against one.", "The hull is built from a list of measured and predicted phases of these elements, in the same method. Most of those were relaxed by a learned potential and then loosely by DFT, which in a few left the potential's cell as it was.", "The states at the Fermi level are averaged over about 0.1 eV.", "A label such as La1 counts that element's sites, in the structure's order.", "Our list of phases has no other structure of this formula, so none was compared.", "Tb is calculated as trivalent, with its 4f electrons held in the core, so their moment and levels are left out. Its PAW file is pslibrary's, regenerated with an added f projector that was set by agreement with VASP.", "Holding 4f in the core leaves false steps in formation energy from one lanthanide to the next. The energy above the hull mostly cancels these steps. r²SCAN leaves the 4f electron of trivalent Ce at the Fermi level, which can make an insulator a metal. A partly filled 4f shell has several states in r²SCAN, and a calculation can end in one that is up to 0.1 eV per atom above the lowest. A frozen 4f shell overstates the lanthanides' contraction."], "structure": {"cell": {"a": 6.241, "b": 3.62, "c": 6.314, "beta": 109.22}, "sites": [["La", "1a", 0, 0, 0], ["La", "1e", 0.5, 0.5, 0], ["Ce", "1f", 0, 0.5, 0.5], ["Tb", "1g", 0.5, 0, 0.5], ["N", "2m", 0.2412, 0, 0.728], ["N", "2n", 0.2527, 0.5, 0.2694]], "relaxed_in": "r²SCAN", "before_relaxation": {"source": "a calculated one from the Alexandria database", "space_group": "P2/m", "cell": {"a": 6.254, "b": 3.63, "c": 6.321, "beta": 109.21}, "sites": [["La", "1a", 0, 0, 0], ["La", "1e", 0.5, 0.5, 0], ["Ce", "1f", 0, 0.5, 0.5], ["Tb", "1g", 0.5, 0, 0.5], ["N", "2m", 0.2407, 0, 0.7282], ["N", "2n", 0.2521, 0.5, 0.2688]]}}, "values": {"formation_energy_eV_per_atom": -1.658, "energy_above_hull_meV_per_atom": 20, "band_gap_eV": 0.0, "states_at_fermi_level_per_eV_per_atom": 0.41, "unenhanced_sommerfeld_coefficient_mJ_per_K2_per_mol_of_atoms": 0.97, "density_g_per_cm3": 7.8, "volume_Å3_per_atom": 16.84, "magnetic_order_without_the_4f_moments_of_Tb": "none", "list_of_orders": [{"order": "parallel spins (0.2 μB on Ce)", "energy_meV_per_magnetic_atom": -5.4}, {"order": "no moments", "energy_meV_per_magnetic_atom": 0}], "dimensions_of_bonding": 3, "is_polar": false, "nearest_neighbours_Å": {"Ce–N": 2.47, "Tb–N": 2.49, "La–N": 2.63}, "neighbours": {"La1": "6 N at 2.63 Å, 6 La (4 at 3.61 and 2 at 3.62 Å), 2 Tb at 3.64 Å and 4 Ce at 3.64 Å [LaN₆ octahedron, angles 86 to 94°]", "La2": "6 N at 2.65 Å, 6 La (4 at 3.61 and 2 at 3.62 Å), 2 Ce at 3.64 Å and 4 Tb at 3.64 Å [LaN₆ octahedron, angles 86 to 94°]", "Ce": "6 N (2 at 2.47 and 4 at 2.49 Å), 4 Tb at 3.61 Å, 2 Ce at 3.62 Å and 6 La at 3.64 Å [CeN₆ octahedron, angles 87 to 93°]", "Tb": "6 N (2 at 2.49 and 4 at 2.51 Å), 4 Ce at 3.61 Å, 2 Tb at 3.62 Å and 6 La at 3.64 Å [TbN₆ octahedron, angles 87 to 93°]", "N1": "2 Ce at 2.49 Å, 1 Tb at 2.49 Å and 3 La (1 at 2.63 and 2 at 2.65 Å)", "N2": "1 Ce at 2.47 Å, 2 Tb at 2.51 Å and 3 La (2 at 2.63 and 1 at 2.65 Å)"}, "lowest_mixture_of_other_formulas": [{"formula": "LaCeN2", "space_group": "R-3m", "share_of_atoms": 0.4, "formation_energy_eV_per_atom": -1.619, "structure_is_from": "the Materials Project"}, {"formula": "LaN", "space_group": "I4mm", "share_of_atoms": 0.3, "formation_energy_eV_per_atom": -1.531, "structure_is_from": "our own calculations"}, {"formula": "CeTb5N6", "space_group": "C2/m", "share_of_atoms": 0.3, "formation_energy_eV_per_atom": -1.902, "structure_is_from": "Alexandria"}], "energy_above_that_mixture_meV_per_atom": 20}, "notes_on_the_results": {"notes": ["Through its 6 N, La1 shares edges with 6 La, 4 Ce and 2 Tb, and corners with 6 Tb. Through its 6 N, La2 shares edges with 6 La, 2 Ce and 4 Tb, and corners with 6 Ce. Through its 6 N, Ce shares edges with 6 La, 2 Ce and 4 Tb, and corners with 6 La. Through its 6 N, Tb shares edges with 6 La, 4 Ce and 2 Tb, and corners with 6 La.", "The formation energy is relative to double hcp La, fcc Ce, hcp Tb (taken without spin, though weak 5d moments would lower that metal by about 20 meV per atom in r²SCAN with 4f frozen) and N₂ molecules.", "The LaN in the mixture lies 12 meV per atom below a measured form, which is in space group Fm-3m (COD 1537959).", "This is the lowest state found from ten collinear starts. The list's distances and energies, per Ce, are from rougher runs with fewer k-points, on the structure relaxed from parallel spins. With the two compared states relaxed and with the full k-points, none of them keeps its moments."]}, "run_times": {"relaxation_and_ground_state": ["The learned potential PET-OMat, first guess at the structure, which DFT may not use (8 atoms): 8 s on 4 vCPUs (AMD EPYC).", "Our DFT code, r²SCAN single point, 11 runs (8 atoms): from 9 s (240 k-points, light settings) to 43 s (240 k-points, spin-polarised, light settings) on 4 vCPUs, summing to 3.5 min.", "Our DFT code, r²SCAN single point, 10 runs: from 13 s (8 atoms, 686 k-points) to 3.3 min (16 atoms, 7×7×7 k-mesh, spin-polarised) on 16 vCPUs (Intel Xeon), summing to 7.5 min.", "Our DFT code, r²SCAN relaxation, 4 runs: from 9 s (8 atoms, 300 k-points, 6 steps) to 3.1 min (16 atoms, 7×7×7 k-mesh, spin-polarised, 5 steps) on 16 vCPUs, summing to 5.0 min.", "Our DFT code, r²SCAN single point with band energies (8 atoms, 336 k-points, bands at 446 k-points): 18 s on 16 vCPUs (Intel Xeon).", "Together these used 3.7 vCPU-hours."]}}